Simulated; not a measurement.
{"series": "On α-AlF₃(01-12) at its sixfold site, ZnL₂ hands one L to one Al atom, and leaves with one of the surface's halogen atoms", "what_changes": "the ligand L", "about": "These values are gathered from the members' own records, and the series may have further members that aren't given here. A pair of members is compared in the methods that have both. The methods disagree on it if two put it in opposite orders, each by more than any stated margin, and it's otherwise too close to tell if one is within that margin. Signs are counted likewise. A percentage is null where the mean size is within the margin. Agreement between methods doesn't show that they're right.", "quantities": [{"quantity": "the adsorption energy, in eV", "methods_and_checks": ["A model of a step in thermal atomic layer etching. Materials and reagents are varied systematically, so this pair needn't be a known or workable etch. A star marks what is bound to the surface. Each gas is the one written molecule, though some would condense or form dimers, as those of Al and Ga do strongly. Plane-wave PAW DFT on slabs in the DFT code, with no zero-point terms. A learned potential proposed the structures, r²SCAN+rVV10 converged them, and any other method is a single point on those. This sort missed our check against the temperatures at which chlorosilanes begin to exchange Cl for F on fluoride powders, which tests only an order. Over 14 cases, the path's highest point over the free reagent in r²SCAN+rVV10 put 16 of 22 like pairs (73%) in the measured order, where the mark was 75% and chance gives 50%. No other reagent or sort of surface was tested. Si(CH₃)₄, which doesn't react, lay above SiCl₄ on 5 of the 5 fluorides that have both values, where the mark was 5 of 6. No single step's measured barrier was found. RPBE has no dispersion term, so can put a state that dispersion binds, as it does a large adsorbed molecule, far too high. The methods' agreement is therefore also counted without it. A search with twice the effort and another seed led DFT to a highest saddle or a product over 0.1 eV lower in 8 of 28 repeated cases (by up to 1.19 eV), and to another sort of outcome in 3. On bare oxides alone, it found a lower one in 4 of 7. "], "members": [{"member": "CH₃", "note": "F* + Zn(CH₃)₂ → CH₃* + ZnF(CH₃). The gas is bound as an adduct, by its Zn to the surface's F. Its own record lists a doubt.", "r²SCAN+rVV10": -1.17, "HSE06-D3(BJ)": -1.07, "rev-vdW-DF2": -0.86, "RPBE": -0.1, "ωB97M-V": -1.09}, {"member": "C₂H₅", "note": "F* + Zn(C₂H₅)₂ → C₂H₅* + ZnF(C₂H₅).", "r²SCAN+rVV10": -1.41, "HSE06-D3(BJ)": -1.21, "rev-vdW-DF2": -0.99, "RPBE": 0.41, "ωB97M-V": -1.31}], "agreement": {"margin": 0.03, "all methods but RPBE": {"on_each_member's_sign": {"agree": 2, "disagree": 0}, "on_each_pair's_order": {"agree": 1, "disagree": 0}}, "all methods": {"on_each_member's_sign": {"agree": 1, "disagree": 1}, "on_each_pair's_order": {"agree": 0, "disagree": 1}}, "HSE06-D3(BJ) against r²SCAN+rVV10": {"on_each_member's_sign": {"agree": 2, "disagree": 0}, "on_each_pair's_order": {"agree": 1, "disagree": 0}, "mean_difference": 0.15, "mean_absolute_difference_as_percent_of_the_mean_size": 11.6, "mean_absolute_difference_in_changes_between_members_as_percent_of_their_mean_size": 41.7}, "rev-vdW-DF2 against r²SCAN+rVV10": {"on_each_member's_sign": {"agree": 2, "disagree": 0}, "on_each_pair's_order": {"agree": 1, "disagree": 0}, "mean_difference": 0.365, "mean_absolute_difference_as_percent_of_the_mean_size": 28.3, "mean_absolute_difference_in_changes_between_members_as_percent_of_their_mean_size": 45.8}, "ωB97M-V against r²SCAN+rVV10": {"on_each_member's_sign": {"agree": 2, "disagree": 0}, "on_each_pair's_order": {"agree": 1, "disagree": 0}, "mean_difference": 0.09, "mean_absolute_difference_as_percent_of_the_mean_size": 7.0, "mean_absolute_difference_in_changes_between_members_as_percent_of_their_mean_size": 8.3}, "RPBE against r²SCAN+rVV10": {"on_each_member's_sign": {"agree": 1, "disagree": 1}, "on_each_pair's_order": {"agree": 0, "disagree": 1}, "mean_difference": 1.44, "mean_absolute_difference_as_percent_of_the_mean_size": 112.0, "mean_absolute_difference_in_changes_between_members_as_percent_of_their_mean_size": 312.5}}}, {"quantity": "the reaction energy, in eV", "methods_and_checks": ["A model of a step in thermal atomic layer etching. Materials and reagents are varied systematically, so this pair needn't be a known or workable etch. A star marks what is bound to the surface. Each gas is the one written molecule, though some would condense or form dimers, as those of Al and Ga do strongly. Plane-wave PAW DFT on slabs in the DFT code, with no zero-point terms. A learned potential proposed the structures, r²SCAN+rVV10 converged them, and any other method is a single point on those. This sort missed our check against the temperatures at which chlorosilanes begin to exchange Cl for F on fluoride powders, which tests only an order. Over 14 cases, the path's highest point over the free reagent in r²SCAN+rVV10 put 16 of 22 like pairs (73%) in the measured order, where the mark was 75% and chance gives 50%. No other reagent or sort of surface was tested. Si(CH₃)₄, which doesn't react, lay above SiCl₄ on 5 of the 5 fluorides that have both values, where the mark was 5 of 6. No single step's measured barrier was found. RPBE has no dispersion term, so can put a state that dispersion binds, as it does a large adsorbed molecule, far too high. The methods' agreement is therefore also counted without it. A search with twice the effort and another seed led DFT to a highest saddle or a product over 0.1 eV lower in 8 of 28 repeated cases (by up to 1.19 eV), and to another sort of outcome in 3. On bare oxides alone, it found a lower one in 4 of 7. "], "members": [{"member": "CH₃", "note": "F* + Zn(CH₃)₂ → CH₃* + ZnF(CH₃). Its own record lists a doubt.", "r²SCAN+rVV10": 0.99, "HSE06-D3(BJ)": 0.93, "rev-vdW-DF2": 0.88, "RPBE": 0.93, "ωB97M-V": 0.96}, {"member": "C₂H₅", "note": "F* + Zn(C₂H₅)₂ → C₂H₅* + ZnF(C₂H₅). The surface after is in the lowest form that was found with the ligand on that atom, and not the path's own.", "r²SCAN+rVV10": 0.75, "rev-vdW-DF2": 0.71, "HSE06-D3(BJ)": 0.74, "ωB97M-V": 0.72}]}]}